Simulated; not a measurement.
{"formula": "Ta5Ga4", "space_group": "P6_3/mcm", "property": "optical response and colour of a metal", "method": {"name": "r²SCAN", "program": "dft", "known_error": "In our tests on 21 metals, its reflectance near 633 nm missed the measured one by 4 percentage points in the median, but by 19 to 28 in copper, TiN and AuAl₂, and in an earlier test by 38 in VN."}, "notes": ["The spectrum is that of independent particles, without local fields or spin–orbit coupling. The free electrons' damping isn't calculated, but taken as 0.1 eV. The transitions between bands are smeared by 0.1 eV, and their lifetimes, which would smooth peaks and dips, are left out.", "A reflectance is a flat surface's at normal incidence, and the colour is that of its mirror reflection in daylight. They and ε are means over polarisations. The film is free-standing and has that mean ε, and the sunlight is AM1.5G. The sphere is far smaller than the wavelength, and a value for a range is a mean over photon energy.", "The lowest plasmon is taken as the first energy at which ε₁ rises through zero with an ε₂ under 2, or under 5 if that zero is sharp. The strongest peak of energy loss can lie far higher. Over 8 eV ε₁ often grazes zero, so the plasmon can be many eV wide, and another zero could have counted. Its energy hasn't been tested against measurement."], "values": {"unscreened_plasma_energy_of_free_electrons_eV": 2.82, "least_unscreened_plasma_energy_over_polarisations_eV": 2.63, "polarisation_of_plasmon_and_onset": "along c", "lowest_plasmon_eV": 19.51, "interband_onset_eV": null, "reflectance_percent": {"450 nm": 48, "550 nm": 52, "633 nm": 56, "650 nm": 57}, "permittivity_at_633_nm": {"ε1": 0.06, "ε2": 23}, "interband_ε2": {"0.5 eV": 60, "0.75 eV": 44, "1 eV": 36, "1.25 eV": 33, "1.5 eV": 29, "2 eV": 22, "3 eV": 15, "5 eV": 11}, "colour_CIELAB": {"L*": 77, "a*": 2, "b*": 5, "C*": 5}, "sunlight_absorbed_by_an_opaque_piece_percent": 44, "daylight_through_a_10_nm_film_percent": 23, "width_of_hyperbolic_range_eV": 0.0, "absorption_of_a_small_sphere_in_water_um2_per_um3": {"400 to 700 nm": 13, "700 to 1350 nm": 4.1}, "mean_interband_ε2_from_800_to_2500_nm": 38}, "structure": {"cell": {"a": 7.916, "c": 5.412}, "sites": [["Ta", "4d", "1/3", "2/3", 0], ["Ta", "6g", 0.2797, 0, 0.25], ["Ga", "2b", 0, 0, 0], ["Ga", "6g", 0.614, 0, 0.25]], "relaxed_in": "r²SCAN", "starting_structure": "a guess, made by putting other elements into another crystal's structure, and relaxing or resizing it with learned potentials"}, "ground_state": {"method": "r²SCAN", "program": "dft", "energy_above_hull_meV_per_atom": 34, "magnetic_order": "none"}, "notes_on_the_results": {"notes": ["The free electrons' plasma energy is 2.82 eV (2.6 across c and 3.2 along c). The plasmon is given for light polarised along c, where the crystal conducts best. That polarisation's ε₁ first rises through zero at 0.62 eV, but with an ε₂ of 56 that is too damped to count as a plasmon. The lowest zero that is sharp, or has little loss, is the plasmon at 19.51 eV.", "For light polarised along c, the ε₂ of the transitions between bands is already over 1 at 0.3 eV, the lowest energy that is looked at, so no onset is given. A clear window, in which it stays under 1 just above the plasmon, is looked for only where the plasmon lies under 5 eV.", "At 633 nm, by axis, ε is 0.85 + 23i across c and −1.5 + 23i along c. Depending on the polarisation, it reflects 55% across c and 57% along c, a contrast of 2 points.", "The absorption of a small sphere of it in water has no strong, clear peak between 0.5 and 5 eV, but rises to 40 μm² per μm³ by 5 eV. The sphere's plasmon needs ε₁ near −3.5 and a small ε₂.", "From 1.13 eV to 2.46 eV, ε₁ is negative for one polarisation and positive for another, and that is the widest of several such stretches. But to count as hyperbolic it has to be larger in size than ε₂ in both, and no such range is 0.05 eV wide. Within that stretch it comes nearest at 2.20 eV, where ε is 3.2 + 20i across c and −3.2 + 19i along c."]}, "run_times": {"this_property": ["r²SCAN single point with independent-particle optics (18 atoms, 288 k-points, 256 bands, k·p interpolation between the k-points): 2.6 min on 4 vCPUs (AMD EPYC)."]}}